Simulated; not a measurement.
{"material": "amorphous Zr₀.₆Al₀.₄O₁.₁N₀.₄₇ on GaN", "family": "amorphous insulators on GaN and silicon carbide", "design": {"channel": "GaN", "host": "Zr", "guest": "Al", "share": 0.4, "nitrogen": 0.3}, "what": "one cell of amorphous Zr₀.₆Al₀.₄O₁.₁N₀.₄₇", "formula": "Al17Zr26N21O46", "method": "Quenched from the melt with the learned potential PET-MAD, which also gave the vibrations, and relaxed with its cell in r²SCAN (our DFT code). The gap with vibrations is from one snapshot, so its difference from the gap at rest is noisy. A gap is at Γ. It passes over one filled level for every 20 anions, and up to as many empty ones that are spread over fewer than ten atoms. The optical permittivity is from r²SCAN in VASP.", "check_against_measurements": {"summary": "Barriers for holes were compared with 18 photoemission values from three groups, mostly of simple oxides on GaN. A change of insulator within one group's values was 0.63 eV off, against 1.03 eV for predicting no change, but among the metal oxides alone it was hardly better than predicting no change. Barriers for electrons failed the same check (1.6 eV off, no better than no change), and oxynitrides, the interface's own dipole and the other properties are unchecked.", "properties": {"barrier for holes": {"bar": "missed, with an error in a change of 0.63 eV, where 0.5 was allowed and predicting no change gives 1.03", "least_change_taken_as_resolved": "0.65 eV"}}, "failed": {"barrier for electrons": "an error in a change of 1.63 eV, against a bar of 0.50 and 1.60 for predicting no change"}}, "known_limit": "Against 12 measured cases on GaN and SiC, ten of this method's conduction edges were within about 0.8 eV, as often high as low. MgO's was about 3 eV too low, and that of an oxide of Al and Ti 1.5 eV too high. So a change in the barrier for electrons between insulators was no better than predicting none.", "caveats": ["By our own rule, a cell is partly crystallised if its cations' strongest Bragg peak is over half a perfect crystal's. Glassy ones have 0.15 to 0.4 of it, and some lie between.", "The hybrid's gaps of these glasses can miss those of real films by about 2 eV either way. Silica's is 9.9 eV against a measured 8.9 (Afanas'ev and Stesmans, 2000), and MgO's barriers on GaN are 2.3 eV for holes and 0.1 for electrons, against a measured 1.2 and 2.8 (Supardan and colleagues, 2019)."], "quench_ps": 13.8, "partly_crystallised": false, "density_g_cm3": 4.556, "optical_permittivity_zz": 4.748, "gap_ev": {"r2scan": 2.95, "hse06": 3.797, "dielectric_dependent_pbe0": 4.231, "dielectric_dependent_pbe0_with_vibrations": 4.05}, "cations": {"Al": {"anions_around": 4.471, "median_bond_angstrom": 1.856}, "Zr": {"anions_around": 6.192, "median_bond_angstrom": 2.147}}, "largest_force_left_ev_angstrom": 0.032, "structure_from_learned_potential": {"lattice_angstrom": [[11.192, 0.0, 0.0], [0.0, 11.192, 0.0], [0.0, 0.0, 11.192]], "sites_fractional": [["O", 0.6037, 0.4518, 0.3719], ["O", 0.5514, 0.735, 0.0409], ["O", 0.401, 0.5185, 0.0393], ["O", 0.6998, 0.1113, 0.1668], ["O", 0.7413, 0.859, 0.1555], ["Al", 0.4943, 0.7563, 0.3588], ["O", 0.8331, 0.7373, 0.4626], ["N", 0.2154, 0.392, 0.8917], ["O", 0.3469, 0.7636, 0.6375], ["Zr", 0.9231, 0.8135, 0.1083], ["N", 0.4545, 0.9211, 0.7868], ["Al", 0.8198, 0.9738, 0.7743], ["N", 0.6543, 0.2819, 0.6556], ["O", 0.2663, 0.048, 0.6587], ["Zr", 0.0986, 0.0044, 0.0162], ["O", 0.0119, 0.615, 0.5272], ["Al", 0.604, 0.8527, 0.7767], ["Zr", 0.5012, 0.1394, 0.1578], ["Al", 0.783, 0.1168, 0.2976], ["Zr", 0.1133, 0.3955, 0.5074], ["Zr", 0.8362, 0.2537, 0.7141], ["O", 0.4069, 0.968, 0.0662], ["O", 0.0378, 0.5233, 0.992], ["Al", 0.4162, 0.0248, 0.9119], ["O", 0.9682, 0.939, 0.8167], ["N", 0.7575, 0.5305, 0.5697], ["O", 0.9382, 0.1551, 0.3217], ["O", 0.2423, 0.9826, 0.8876], ["O", 0.6506, 0.5355, 0.1458], ["O", 0.5313, 0.8206, 0.5038], ["O", 0.5531, 0.2565, 0.2905], ["Al", 0.9447, 0.1582, 0.4889], ["O", 0.9324, 0.8143, 0.2847], ["O", 0.1073, 0.3128, 0.1635], ["N", 0.5075, 0.0975, 0.5311], ["N", 0.152, 0.0488, 0.1846], ["Zr", 0.039, 0.3435, 0.9452], ["Zr", 0.285, 0.9516, 0.2754], ["Zr", 0.3758, 0.3477, 0.9646], ["O", 0.8931, 0.38, 0.0753], ["Zr", 0.2048, 0.5854, 0.9516], ["O", 0.9675, 0.3469, 0.7902], ["O", 0.1265, 0.7161, 0.8534], ["N", 0.2216, 0.5201, 0.5876], ["O", 0.093, 0.1677, 0.9223], ["Zr", 0.4219, 0.9461, 0.588], ["O", 0.6986, 0.9294, 0.6697], ["Al", 0.2532, 0.3431, 0.2499], ["Zr", 0.5828, 0.3012, 0.4788], ["O", 0.5951, 0.3282, 0.0392], ["N", 0.8808, 0.7048, 0.7506], ["N", 0.772, 0.1218, 0.8457], ["O", 0.9553, 0.3044, 0.5467], ["Zr", 0.2791, 0.8156, 0.8016], ["Al", 0.8696, 0.6477, 0.6013], ["N", 0.378, 0.7816, 0.2375], ["Zr", 0.6827, 0.0452, 0.532], ["Zr", 0.5191, 0.4128, 0.2046], ["Al", 0.4764, 0.6796, 0.5898], ["O", 0.0711, 0.0759, 0.5134], ["N", 0.392, 0.1853, 0.8563], ["N", 0.2797, 0.9499, 0.4582], ["Zr", 0.0208, 0.4859, 0.181], ["Zr", 0.5959, 0.2363, 0.8446], ["O", 0.3616, 0.4627, 0.2805], ["Zr", 0.3454, 0.4294, 0.6818], ["O", 0.4251, 0.0527, 0.289], ["N", 0.4931, 0.4142, 0.8264], ["N", 0.6462, 0.7166, 0.3073], ["Zr", 0.6493, 0.4861, 0.7143], ["Al", 0.013, 0.7955, 0.7682], ["O", 0.8515, 0.0949, 0.6094], ["O", 0.7398, 0.3604, 0.8456], ["Al", 0.7815, 0.7058, 0.8794], ["O", 0.1778, 0.5958, 0.1385], ["O", 0.5646, 0.0896, 0.9726], ["O", 0.7516, 0.977, 0.3766], ["Zr", 0.4893, 0.6076, 0.9054], ["Al", 0.0883, 0.177, 0.262], ["Zr", 0.1947, 0.6927, 0.5456], ["Al", 0.7722, 0.8286, 0.3288], ["Al", 0.1557, 0.9643, 0.5686], ["Al", 0.4202, 0.8114, 0.0817], ["N", 0.3726, 0.2773, 0.139], ["N", 0.903, 0.566, 0.2914], ["N", 0.1942, 0.2485, 0.376], ["Zr", 0.7403, 0.5679, 0.3873], ["Al", 0.6741, 0.7042, 0.1365], ["O", 0.1411, 0.7191, 0.3692], ["N", 0.6771, 0.5768, 0.8835], ["Zr", 0.7386, 0.4492, 0.0084], ["N", 0.7263, 0.8671, 0.8904], ["N", 0.2158, 0.2821, 0.6378], ["O", 0.4969, 0.5218, 0.6084], ["O", 0.3347, 0.7436, 0.9669], ["Al", 0.9765, 0.688, 0.3822], ["Zr", 0.2228, 0.1723, 0.7905], ["O", 0.389, 0.659, 0.4395], ["O", 0.0891, 0.83, 0.0564], ["O", 0.736, 0.1957, 0.4278], ["Zr", 0.7368, 0.0154, 0.0067], ["O", 0.9153, 0.992, 0.0593], ["O", 0.4112, 0.3212, 0.5248], ["Zr", 0.3006, 0.1769, 0.5077], ["Zr", 0.2747, 0.6226, 0.2855], ["O", 0.1407, 0.4714, 0.3318], ["O", 0.819, 0.6738, 0.0398], ["O", 0.5646, 0.7047, 0.7274], ["O", 0.3342, 0.5981, 0.8025], ["N", 0.1248, 0.8292, 0.6521]]}, "structure_after_r2scan": {"lattice_angstrom": [[11.118, -0.118, -0.026], [-0.118, 11.44, 0.155], [-0.026, 0.155, 11.067]], "sites_fractional": [["O", 0.6158, 0.4358, 0.3801], ["O", 0.5471, 0.7267, 0.0372], ["O", 0.3872, 0.5194, 0.0282], ["O", 0.7001, 0.106, 0.1639], ["O", 0.7391, 0.8495, 0.1547], ["Al", 0.4968, 0.7579, 0.3587], ["O", 0.8305, 0.7384, 0.4582], ["N", 0.2157, 0.3822, 0.8824], ["O", 0.3449, 0.7723, 0.6394], ["Zr", 0.9192, 0.8136, 0.0997], ["N", 0.4482, 0.9343, 0.7856], ["Al", 0.8221, 0.9828, 0.7671], ["N", 0.6593, 0.2918, 0.6598], ["O", 0.2627, 0.0554, 0.6551], ["Zr", 0.0952, 0.0096, 0.019], ["O", 0.0099, 0.6371, 0.5378], ["Al", 0.5957, 0.8633, 0.7865], ["Zr", 0.5066, 0.1436, 0.1573], ["Al", 0.791, 0.108, 0.2902], ["Zr", 0.1139, 0.3822, 0.5066], ["Zr", 0.8358, 0.2504, 0.7175], ["O", 0.4019, 0.9595, 0.0632], ["O", 0.0444, 0.5174, 0.9879], ["Al", 0.4123, 0.0291, 0.9139], ["O", 0.9665, 0.9406, 0.8204], ["N", 0.762, 0.5373, 0.5733], ["O", 0.9417, 0.158, 0.3128], ["O", 0.2364, 0.9913, 0.8868], ["O", 0.6485, 0.5319, 0.1475], ["O", 0.5362, 0.8355, 0.4989], ["O", 0.5685, 0.2488, 0.2907], ["Al", 0.9277, 0.1534, 0.4864], ["O", 0.9358, 0.8074, 0.2768], ["O", 0.1117, 0.3146, 0.1601], ["N", 0.5187, 0.0953, 0.529], ["N", 0.1598, 0.0533, 0.1852], ["Zr", 0.0401, 0.3416, 0.9483], ["Zr", 0.2904, 0.9505, 0.2692], ["Zr", 0.3732, 0.3482, 0.9684], ["O", 0.8923, 0.3849, 0.0793], ["Zr", 0.2079, 0.5861, 0.947], ["O", 0.9689, 0.3429, 0.7902], ["O", 0.1255, 0.718, 0.8525], ["N", 0.216, 0.5169, 0.5781], ["O", 0.0869, 0.1683, 0.9223], ["Zr", 0.417, 0.9497, 0.583], ["O", 0.6954, 0.9254, 0.6745], ["Al", 0.2555, 0.3489, 0.2513], ["Zr", 0.5929, 0.279, 0.4825], ["O", 0.5947, 0.3265, 0.0437], ["N", 0.8754, 0.7161, 0.7516], ["N", 0.7704, 0.1218, 0.8472], ["O", 0.9518, 0.2941, 0.5465], ["Zr", 0.2707, 0.8339, 0.8012], ["Al", 0.8655, 0.6596, 0.6038], ["N", 0.3781, 0.7787, 0.2363], ["Zr", 0.6833, 0.0174, 0.5222], ["Zr", 0.5242, 0.4063, 0.2145], ["Al", 0.4739, 0.6894, 0.5981], ["O", 0.0521, 0.0684, 0.5082], ["N", 0.3888, 0.1877, 0.8653], ["N", 0.2777, 0.9614, 0.4545], ["Zr", 0.0224, 0.4872, 0.1819], ["Zr", 0.5922, 0.2402, 0.8494], ["O", 0.3674, 0.4668, 0.2823], ["Zr", 0.3428, 0.4343, 0.6829], ["O", 0.4369, 0.0446, 0.2848], ["N", 0.4924, 0.4083, 0.8273], ["N", 0.644, 0.7086, 0.3075], ["Zr", 0.6528, 0.4794, 0.711], ["Al", 0.0105, 0.8019, 0.7701], ["O", 0.8432, 0.0849, 0.6206], ["O", 0.7434, 0.3578, 0.8522], ["Al", 0.7726, 0.7089, 0.8767], ["O", 0.1778, 0.6016, 0.1396], ["O", 0.5629, 0.0907, 0.9737], ["O", 0.7624, 0.9671, 0.3659], ["Zr", 0.4883, 0.6066, 0.8956], ["Al", 0.0944, 0.1769, 0.2621], ["Zr", 0.1903, 0.6919, 0.5534], ["Al", 0.7739, 0.8214, 0.3217], ["Al", 0.1501, 0.9707, 0.5637], ["Al", 0.418, 0.8058, 0.0762], ["N", 0.3777, 0.2815, 0.1494], ["N", 0.9072, 0.5639, 0.2973], ["N", 0.1981, 0.2493, 0.3776], ["Zr", 0.7411, 0.5647, 0.39], ["Al", 0.6704, 0.6974, 0.1353], ["O", 0.1447, 0.7156, 0.3726], ["N", 0.6753, 0.5738, 0.8771], ["Zr", 0.7379, 0.4503, 0.0084], ["N", 0.7228, 0.8683, 0.8965], ["N", 0.2201, 0.2832, 0.6341], ["O", 0.4972, 0.5366, 0.6203], ["O", 0.3345, 0.7429, 0.9558], ["Al", 0.9783, 0.6896, 0.3826], ["Zr", 0.2205, 0.1761, 0.7931], ["O", 0.3926, 0.6665, 0.4473], ["O", 0.0879, 0.8376, 0.0548], ["O", 0.7535, 0.1738, 0.4326], ["Zr", 0.7348, 0.0142, 0.0031], ["O", 0.913, 0.9936, 0.0642], ["O", 0.4255, 0.3204, 0.5266], ["Zr", 0.3083, 0.1834, 0.508], ["Zr", 0.2765, 0.621, 0.2908], ["O", 0.1434, 0.4651, 0.329], ["O", 0.8149, 0.6718, 0.0375], ["O", 0.5525, 0.722, 0.7391], ["O", 0.3294, 0.5874, 0.7949], ["N", 0.1264, 0.8375, 0.6551]]}, "run_times": ["r²SCAN and HSE06 on the channel's crystal in our DFT code (4 atoms): 11 s on 16 vCPUs (Intel Xeon).", "melt, quench and vibrations of the glass with PET-MAD, 6 runs (110 atoms): 2,442 to 2,514 s each on 4 vCPUs (AMD EPYC).", "r²SCAN relaxation of the glass in our DFT code, 6 runs (110 atoms): 165 to 437 s each on 16 vCPUs (AMD EPYC).", "levels of the glass in our DFT code, once with HSE06 and twice with dielectric-dependent PBE0, 6 runs (110 atoms): 210 to 384 s each on 16 vCPUs (AMD EPYC, Intel Xeon).", "melt and quench of the insulator on the channel with PET-MAD, 10 runs (291 atoms): 692 to 2,044 s each on 16 vCPUs (AMD EPYC, Intel Xeon).", "r²SCAN relaxation of the stack in our DFT code, 10 runs (381 atoms): 351 to 694 s each on 16 vCPUs (AMD EPYC, Intel Xeon)."]}